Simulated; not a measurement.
{"formula": "Sr2GeTeSe5", "space_group": "Cmc2_1", "property": "Bader charges", "method": {"name": "r²SCAN+rVV10, with Bader's analysis of the density", "program": "our DFT code", "known_error": "In our tests on over 100 crystals, our DFT code's and VASP's mean charges of an element differed by 0.01 e in the median, and by about 0.3 e at most, in perchlorates, where our DFT code's match a calculation with all the electrons."}, "notes": ["Sites are numbered by element in the order of the structure's list, and are given only where an element's atoms differ by 0.05 e or more.", "A Bader charge is not an oxidation state: in a salt it's usually smaller, and in an alloy it also counts how the atoms share the space.", "Our own script averages the atoms' charges, and gives any maximum of the density on a bond between two like atoms of a non-metal or metalloid to those atoms.", "Electrons between the atoms, as in an electride, count as an atom's unless the density has a maximum there.", "The values leave out spin–orbit coupling."], "values": {"mean_charges_e": {"Sr": 1.54, "Ge": 0.79, "Te": 0.57, "Se": -0.89}, "charges_of_unlike_sites_e": {"Se1": -0.75, "Se2": -0.67, "Se3": -0.99, "Se4": -0.95, "Se5": -1.08}, "mean_basin_volumes_Å3": {"Sr": 19.9, "Ge": 17.5, "Te": 27.3, "Se": 33.1}}, "structure": {"cell": {"a": 4.571, "b": 17.488, "c": 12.505}, "sites": [["Sr", "4a", 0, 0.1052, 0], ["Sr", "4a", 0, 0.1311, 0.3546], ["Ge", "4a", 0, 0.4438, 0.2688], ["Te", "4a", 0, 0.2109, 0.6422], ["Se", "4a", 0, 0.0294, 0.6889], ["Se", "4a", 0, 0.2882, 0.0349], ["Se", "4a", 0, 0.3199, 0.3524], ["Se", "4a", 0, 0.3563, 0.6774], ["Se", "4a", 0, 0.4826, 0.9309]], "relaxed_in": "r²SCAN+rVV10", "starting_structure": "a calculated one from the Alexandria database"}, "ground_state": {"method": "r²SCAN+rVV10", "program": "our DFT code", "energy_above_hull_meV_per_atom": 94, "magnetic_order": "none"}, "run_times": {"this_property": ["Our DFT code, r²SCAN+rVV10 single point with Bader charges (18 atoms, 180 k-points): 63 s on 16 vCPUs (Intel Xeon)."]}}